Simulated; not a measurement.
{"formula": "Ag2Pb2US6", "space_group": "C2/m", "property": "Bader charges", "method": {"name": "r²SCAN+rVV10, with Bader's analysis of the density", "program": "our DFT code", "known_error": "In our tests on over 100 crystals, our DFT code's and VASP's mean charges of an element differed by 0.01 e in the median, and by about 0.3 e at most, in perchlorates, where our DFT code's match a calculation with all the electrons."}, "notes": ["A Bader charge is not an oxidation state: in a salt it's usually smaller, and in an alloy it also counts how the atoms share the space.", "Our own script averages the atoms' charges, and gives any maximum of the density on a bond between two like atoms of a non-metal or metalloid to those atoms.", "The values leave out spin–orbit coupling.", "The remaining notes are on the crystal's structure and ground state.", "r²SCAN+rVV10 puts Cu's and Ag's filled d levels too high, so such a compound's gap is typically 0.6 to 1.1 eV too narrow, and can close.", "With spin–orbit coupling a gap in r²SCAN+rVV10 is usually too narrow, so it needn't be nearer the real one than the gap without."], "values": {"mean_charges_e": {"Ag": 0.44, "Pb": 1.12, "U": 2.14, "S": -0.88}, "mean_basin_volumes_Å3": {"Ag": 20.4, "Pb": 24.3, "U": 17.4, "S": 28.0}}, "structure": {"cell": {"a": 7.272, "b": 12.449, "c": 6.294, "beta": 103.79}, "sites": [["Ag", "4g", 0, 0.1227, 0], ["Pb", "4h", 0, 0.3276, 0.5], ["U", "2c", 0, 0, 0.5], ["S", "4i", 0.2492, 0, 0.2747], ["S", "8j", 0.2005, 0.1508, 0.736]], "relaxed_in": "r²SCAN+rVV10", "starting_structure": "a calculated one from the Alexandria database"}, "ground_state": {"method": "r²SCAN+rVV10", "program": "our DFT code", "energy_above_hull_meV_per_atom": 37, "magnetic_order": "none"}, "run_times": {"this_property": ["Our DFT code, r²SCAN+rVV10 single point with Bader charges (11 atoms, 150 k-points): 14 s on 16 vCPUs (AMD EPYC)."]}}